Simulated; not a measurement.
{"formula": "Cr3Mn3B4", "space_group": "Amm2", "property": "plasma frequency and Fermi velocity", "method": {"name": "r²SCAN", "program": "The DFT code and BoltzTraP2 26.3.1", "known_error": "In our tests on 28 metals, its plasma frequencies missed the measured ones by 13% in the median and were mostly too high, most of all in the magnets Fe and FeSn, at 1.7 and 2.6 times the measured."}, "notes": ["BoltzTraP2 interpolated the bands from 935 irreducible k-points. The sums over the Fermi surface are at 300 K, without spin–orbit coupling. The plasma frequency is Drude's, unscreened. All electrons are taken to have one mean free path λ, which isn't calculated. Correlations that make electrons heavier are left out.", "These are the figures of the magnetic order that is given, and can change much with that order.", "The remaining notes are on the crystal's structure and ground state.", "r²SCAN puts the magnetic metals Cr, Fe and Co too low in energy beside many of their compounds, so one that has been made can seem unstable, most of all where that element is among its competing phases.", "r²SCAN can give a metal moments that are too large, or that the real one lacks, and can choose the wrong order."], "structure": {"cell": {"a": 2.943, "b": 7.822, "c": 7.795}, "sites": [["Cr", "2a", 0, 0, 0], ["Cr", "4d", 0, 0.1751, 0.3236], ["Mn", "2a", 0, 0, 0.6495], ["Mn", "4e", 0.5, 0.2483, 0.0726], ["B", "2b", 0.5, 0, 0.2102], ["B", "2b", 0.5, 0, 0.4391], ["B", "4e", 0.5, 0.1149, 0.8215]], "relaxed_in": "r²SCAN", "starting_structure": "a calculated one from the Alexandria database"}, "values": {"plasma_frequency_eV": 1.85, "rms_fermi_velocity_1e5_m_per_s": 1.89, "resistivity_times_mean_free_path_1e-16_ohm_m2": 30.2, "lowest_plasma_frequency_eV": 1.83, "highest_plasma_frequency_eV": 1.88, "resistivity_times_mean_free_path_along_best_axis_1e-16_ohm_m2": 28.5, "resistivity_times_mean_free_path_along_worst_axis_1e-16_ohm_m2": 31.4, "spin_polarisation_of_current_percent": -31}, "ground_state": {"method": "r²SCAN", "program": "dft", "energy_above_hull_meV_per_atom": 35, "magnetic_order": "ferromagnetic"}, "notes_on_the_results": {"notes": ["The plasma frequency is 1.88 eV along a, 1.85 along c and 1.83 along b, with a root mean square of 1.85.", "The resistivity times λ is 28.5 × 10⁻¹⁶ Ω m² along a, 30.8 along b and 31.4 along c, with a harmonic mean of 30.2.", "The mean plasma frequency is 1.09 eV for the majority spin and 1.50 eV for the minority spin, which add in squares. In these sums the two spins have 0.20 and 0.13 states per eV and atom, with root-mean-square velocities of 1.42 and 2.43 × 10⁵ m/s. With one relaxation time, the current's spin polarisation is 31%, in favour of the minority spin."]}, "run_times": {"this_property": ["r²SCAN single point with band energies, 6 runs (10 atoms, 1,000 k-points, spin-polarised): from 20 s (bands at 142 k-points) to 40 s (bands at 468 k-points) on 16 vCPUs (AMD EPYC), summing to 3.3 min.", "BoltzTraP2, band interpolation and Boltzmann transport, 3 runs (10 atoms, 12 bands): from 6 s (142 irreducible k-points) to 9 s (935 irreducible k-points) on 4 vCPUs (AMD EPYC), summing to 22 s.", "Together these used 54 vCPU-minutes."]}}